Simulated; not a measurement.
{"material": "amorphous SiO₂/largely crystalline HfO₂ with an oxide layer of 75% Y and 25% Nb", "family": "dipole layers between amorphous silica and largely crystalline hafnia", "design": {"dopant": "Nb", "codopant": "Y", "share": 75}, "added_cations_1e14_per_cm2": {"Nb": 1.81, "Y": 5.44}, "method": "Learned potentials made this structure. NEP89 quenched the two films, and PET-MAD relaxed them, and then, with every mass set to 25 u, melted the middle of the stack at 5000 K, held it at 3200 K for 4.5 ps, cooled it to 1400 K in 9 ps and then to 100 K, and relaxed it. r²SCAN at 500 eV (PAW, Γ point, dipole correction) then relaxed it for up to 12 steps, towards 0.12 eV/Å. Atoms tagged 0 stayed where the potentials put them, and those tagged 2 moved as one body. The undoped stacks' and crystalline oxides' values were calculated beforehand in the DFT code, with the same PAW files. A threshold shift is the vacuum step of a blank, which is the same stack with a layer of HfO₂, less this stack's.", "check_against_measurements": "This method missed its check: for six elements, differences between mean shifts were 0.32 V off, where 0.25 was allowed and predicting no change gives 0.44. That supports a large change's direction, and not its size. The other quantities are unchecked. No measured shift was compared for Nb. Measured with Y alone, in other stacks: −0.14 V for 0.1 nm of its oxide, and −0.22 V for 0.7 nm (Zheng et al., IEEE Transactions on Electron Devices, 2022).", "limits": "There is no silicon channel, gate metal or fixed charge, and the layer was put at the interface by hand. The potentials have no explicit long-range electrostatics. PET-MAD's energies favour large dipoles more than r²SCAN's do, so it probably exaggerates differences between layers. The slab's free faces can set its gap. The melt's height is fixed by an assumed volume for each oxide, which the added thickness mostly repeats.", "note": "This is one small glass. Its step scatters from glass to glass by 0.6 to 1.2 V, depending on the layer, so only the mean of many is a prediction. A state's shares are as the DFT code divides it among the atoms, and another division would give other shares.", "zero_of_the_shifts": "The blank only adds HfO₂ to HfO₂, which should shift nothing, yet its vacuum step lies 0.26 ± 0.05 V from that of the stack with no layer, for an unknown cause. So the zero of these shifts is unsure by about that much, and those from the blank were mostly more negative than the measured ones.", "threshold_shift_of_all_cells_V": {"mean": -0.374, "standard_error": 0.071, "cells": 128, "mean_from_the_stack_with_no_layer": -0.109}, "r2SCAN": {"vacuum_step_hafnia_less_silica_eV": -1.231, "slab_gap_eV": 3.689, "highest_filled_state_shares": {"Si": 0.0, "O": 0.95, "Hf": 0.04, "Nb": 0.0, "Y": 0.01}, "lowest_empty_state_shares": {"Si": 0.0, "O": 0.33, "Hf": 0.05, "Nb": 0.59, "Y": 0.02}, "threshold_shift_V": -0.187, "largest_force_left_eV_per_angstrom": 0.051, "dopants": {"Nb": {"effective_coordination_number": 4.34, "oxygen_bond_angstrom": 1.906, "share_of_its_oxygens_on_Si": 0.22, "share_of_its_oxygens_on_Hf": 0.56}, "Y": {"effective_coordination_number": 4.99, "oxygen_bond_angstrom": 2.252, "share_of_its_oxygens_on_Si": 0.67, "share_of_its_oxygens_on_Hf": 0.33}}, "Si_O_Si_bridges": 40, "oxygens_on_one_Si": 16, "O_O_bonds": 0}, "structure_from_the_learned_potentials": {"cell_angstrom": [10.5, 10.5, 29.0], "elements": "Si O O Si Si Si Si O O Si Si O Si O O O O O O Si O O Si O O O O Si O Si O Si O O O O O O Si O O O Si O Si O Si Si O Si O Si Si O O Si O O O O O O O Si O Si O O O O O O O O O Hf Hf Hf O O O Hf O Hf O Hf O Hf Hf Hf O O O Hf O O Hf Hf O O Hf Hf O O O Hf O O Hf O O Hf O O O O O Hf Hf O O Hf O O Hf O O Hf Hf O O O O O O O O O O O Hf O O O O Nb O Y O O O O O O Y Y Y Y O O O Nb O O Y O", "tags": "0001100000110101011101100110010111110111010011111000110111100100101010101212122222122221221121121121212111221112112121221122122221112112112111221111111111111111111111", "positions_angstrom": [[0.76, 0.581, 5.778], [4.452, 4.374, 7.944], [8.65, 3.185, 6.668], [1.866, 2.01, 13.37], [9.179, 4.266, 10.429], [4.683, 7.5, 6.478], [5.706, 1.906, 5.871], [0.191, 9.733, 6.485], [2.17, 0.05, 5.126], [8.631, 1.666, 6.078], [6.0, 8.629, 9.94], [4.46, 8.082, 10.237], [9.533, 9.768, 7.628], [8.417, 7.577, 14.916], [4.379, 6.017, 5.865], [8.77, 2.839, 10.997], [1.183, 1.844, 6.704], [2.265, 0.782, 16.378], [7.829, 5.199, 10.558], [6.473, 0.81, 15.18], [5.341, 3.475, 5.606], [5.728, 10.028, 9.061], [6.86, 5.456, 11.813], [3.704, 10.429, 7.381], [3.813, 7.754, 7.834], [2.694, 2.471, 12.045], [10.429, 4.927, 11.281], [9.352, 4.511, 7.271], [2.787, 3.875, 5.968], [8.803, 6.174, 14.213], [4.206, 8.718, 5.488], [2.073, 4.273, 15.755], [10.205, 9.663, 9.15], [5.203, 1.674, 11.691], [10.283, 6.41, 13.47], [6.201, 4.141, 12.486], [7.197, 1.58, 5.328], [6.69, 9.018, 11.352], [3.263, 4.383, 9.061], [3.922, 3.828, 10.455], [8.646, 0.603, 7.321], [2.323, 0.433, 13.619], [1.56, 3.396, 6.915], [2.054, 3.38, 8.46], [3.274, 7.521, 9.312], [0.339, 8.416, 16.585], [0.499, 6.28, 11.961], [0.826, 10.411, 13.06], [1.967, 8.423, 9.562], [7.62, 7.162, 7.627], [9.89, 1.242, 5.085], [4.726, 0.668, 8.411], [3.926, 2.232, 10.955], [1.957, 3.206, 14.481], [8.622, 8.436, 7.624], [0.605, 8.896, 10.284], [6.887, 7.449, 9.124], [3.803, 1.393, 9.555], [5.608, 6.433, 11.679], [9.582, 4.357, 8.867], [0.354, 4.46, 6.636], [0.032, 7.531, 11.009], [4.675, 0.869, 5.151], [4.265, 4.461, 6.32], [0.307, 1.515, 13.073], [3.661, 10.243, 5.756], [2.862, 5.923, 9.443], [8.454, 5.859, 7.042], [2.055, 6.279, 12.447], [5.608, 1.663, 7.488], [7.101, 2.086, 14.38], [6.298, 7.531, 6.74], [4.823, 5.02, 20.272], [6.554, 1.48, 23.912], [10.093, 8.48, 20.22], [5.116, 1.479, 22.387], [6.096, 1.658, 18.495], [10.372, 4.974, 22.382], [6.228, 10.228, 22.1], [8.999, 4.973, 23.851], [3.702, 6.734, 21.907], [10.366, 1.479, 22.384], [3.081, 8.483, 15.389], [5.114, 8.48, 22.392], [3.7, 10.232, 21.904], [7.702, 10.228, 23.485], [8.961, 3.219, 21.899], [3.376, 6.674, 19.769], [7.704, 6.727, 23.485], [7.705, 3.224, 23.483], [9.911, 1.339, 16.219], [7.584, 4.95, 20.073], [3.743, 8.484, 23.864], [0.753, 5.071, 18.36], [10.137, 4.882, 20.197], [8.954, 6.729, 21.9], [3.507, 10.132, 19.74], [8.942, 10.259, 19.752], [1.302, 8.479, 23.912], [10.084, 3.285, 18.082], [2.452, 6.729, 23.489], [8.828, 3.226, 19.785], [6.237, 3.227, 22.091], [10.037, 1.559, 20.277], [7.591, 8.601, 20.145], [3.458, 3.12, 19.807], [0.988, 3.227, 22.092], [6.56, 4.975, 23.912], [0.85, 1.571, 17.642], [4.81, 1.436, 20.256], [4.486, 6.313, 18.097], [2.453, 3.227, 23.486], [7.414, 3.387, 18.121], [1.996, 6.706, 18.247], [0.981, 6.729, 22.099], [4.854, 8.464, 20.045], [0.979, 10.23, 22.098], [8.605, 6.77, 19.853], [2.449, 10.23, 23.488], [8.995, 8.479, 23.855], [6.1, 5.277, 16.416], [6.334, 8.636, 18.506], [3.744, 1.479, 23.861], [3.71, 3.225, 21.903], [6.112, 4.995, 18.613], [6.229, 6.73, 22.101], [1.308, 4.976, 23.912], [10.366, 8.48, 22.384], [5.12, 4.976, 22.388], [6.924, 1.288, 16.673], [7.799, 6.265, 12.904], [2.296, 8.46, 20.17], [8.951, 10.23, 21.898], [2.281, 4.762, 19.745], [2.378, 1.475, 19.267], [6.555, 8.478, 23.915], [0.078, 10.34, 18.417], [7.256, 10.007, 14.607], [1.302, 1.482, 23.913], [7.586, 1.391, 19.762], [0.862, 8.366, 18.559], [2.743, 9.361, 17.983], [3.748, 4.978, 23.857], [8.994, 1.474, 23.857], [0.884, 5.355, 16.053], [4.852, 6.526, 16.081], [0.887, 9.925, 11.511], [7.15, 2.198, 12.216], [3.338, 5.249, 15.298], [4.889, 0.478, 15.264], [5.08, 6.858, 14.201], [9.966, 6.671, 18.379], [5.465, 8.261, 16.597], [7.962, 9.695, 17.924], [9.182, 9.644, 15.94], [4.068, 5.419, 12.771], [8.444, 3.011, 16.127], [1.213, 7.413, 14.985], [8.74, 4.778, 14.953], [4.834, 3.245, 18.34], [4.99, 10.413, 18.142], [3.576, 9.986, 16.336], [7.107, 6.79, 18.412], [0.145, 9.352, 14.04], [6.655, 8.2, 13.34], [2.037, 3.483, 17.193]]}, "structure_after_r2SCAN": {"cell_angstrom": [10.5, 10.5, 29.0], "elements": "Si O O Si Si Si Si O O Si Si O Si O O O O O O Si O O Si O O O O Si O Si O Si O O O O O O Si O O O Si O Si O Si Si O Si O Si Si O O Si O O O O O O O Si O Si O O O O O O O O O Hf Hf Hf O O O Hf O Hf O Hf O Hf Hf Hf O O O Hf O O Hf Hf O O Hf Hf O O O Hf O O Hf O O Hf O O O O O Hf Hf O O Hf O O Hf O O Hf Hf O O O O O O O O O O O Hf O O O O Nb O Y O O O O O O Y Y Y Y O O O Nb O O Y O", "tags": "0001100000110101011101100110010111110111010011111000110111100100101010101212122222122221221121121121212111221112112121221122122221112112112111221111111111111111111111", "positions_angstrom": [[0.76, 0.581, 5.778], [4.452, 4.374, 7.944], [8.65, 3.185, 6.668], [1.789, 1.77, 13.224], [9.115, 4.144, 10.38], [4.683, 7.5, 6.478], [5.706, 1.906, 5.871], [0.191, 9.733, 6.485], [2.17, 0.05, 5.126], [8.631, 1.666, 6.078], [5.968, 8.623, 9.938], [4.399, 8.147, 10.234], [9.533, 9.768, 7.628], [8.224, 7.332, 14.825], [4.379, 6.017, 5.865], [8.707, 2.692, 10.865], [1.183, 1.844, 6.704], [2.235, 0.513, 16.16], [7.77, 5.076, 10.424], [6.486, 0.55, 14.917], [5.341, 3.475, 5.606], [5.734, 10.05, 9.078], [6.756, 5.306, 11.639], [3.704, 10.429, 7.381], [3.813, 7.754, 7.834], [2.476, 2.316, 11.859], [10.341, 4.776, 11.27], [9.352, 4.511, 7.271], [2.787, 3.875, 5.968], [8.655, 5.986, 14.056], [4.206, 8.718, 5.488], [2.05, 3.949, 15.612], [10.181, 9.642, 9.136], [5.014, 1.529, 11.696], [10.132, 6.312, 13.352], [6.149, 3.966, 12.298], [7.197, 1.58, 5.328], [6.634, 8.962, 11.366], [3.268, 4.353, 9.057], [3.865, 3.732, 10.454], [8.646, 0.603, 7.321], [2.34, 0.229, 13.445], [1.56, 3.396, 6.915], [2.054, 3.38, 8.46], [3.268, 7.498, 9.3], [0.313, 7.98, 16.313], [0.375, 6.169, 11.874], [0.833, 10.158, 12.975], [1.888, 8.292, 9.444], [7.62, 7.162, 7.627], [9.89, 1.242, 5.085], [4.726, 0.668, 8.411], [3.791, 2.111, 10.908], [1.97, 2.923, 14.339], [8.622, 8.436, 7.624], [0.553, 8.764, 10.198], [6.865, 7.464, 9.115], [3.727, 1.366, 9.475], [5.472, 6.214, 11.381], [9.582, 4.357, 8.867], [0.354, 4.46, 6.636], [-0.061, 7.393, 10.875], [4.675, 0.869, 5.151], [4.265, 4.461, 6.32], [0.245, 1.235, 13.016], [3.661, 10.243, 5.756], [2.926, 5.887, 9.504], [8.454, 5.859, 7.042], [1.922, 6.161, 12.389], [5.608, 1.663, 7.488], [7.047, 1.865, 14.138], [6.298, 7.531, 6.74], [4.809, 4.63, 19.951], [6.537, 1.078, 23.587], [10.066, 8.103, 19.91], [5.099, 1.077, 22.061], [6.089, 1.269, 18.216], [10.354, 4.573, 22.057], [6.211, 9.826, 21.774], [8.982, 4.572, 23.525], [3.685, 6.333, 21.582], [10.349, 1.077, 22.058], [3.052, 8.278, 15.045], [5.096, 8.079, 22.067], [3.683, 9.83, 21.579], [7.684, 9.826, 23.159], [8.943, 2.817, 21.574], [3.366, 6.296, 19.462], [7.687, 6.325, 23.159], [7.688, 2.822, 23.157], [9.88, 1.039, 15.977], [7.561, 4.574, 19.788], [3.726, 8.082, 23.539], [0.735, 4.701, 18.123], [10.113, 4.49, 19.911], [8.937, 6.327, 21.574], [3.478, 9.749, 19.42], [8.894, 9.86, 19.432], [1.285, 8.078, 23.586], [10.063, 2.944, 17.8], [2.434, 6.327, 23.164], [8.802, 2.84, 19.484], [6.22, 2.826, 21.766], [10.048, 1.167, 19.905], [7.554, 8.205, 19.821], [3.43, 2.74, 19.474], [0.971, 2.825, 21.766], [6.543, 4.573, 23.587], [0.767, 1.211, 17.431], [4.787, 1.043, 19.936], [4.508, 5.978, 17.797], [2.436, 2.825, 23.16], [7.406, 3.008, 17.866], [1.995, 6.322, 17.944], [0.963, 6.327, 21.773], [4.841, 8.077, 19.715], [0.961, 9.828, 21.773], [8.574, 6.395, 19.543], [2.432, 9.828, 23.163], [8.978, 8.077, 23.529], [6.09, 4.801, 16.119], [6.294, 8.228, 18.168], [3.727, 1.078, 23.535], [3.692, 2.824, 21.578], [6.111, 4.602, 18.328], [6.212, 6.328, 21.776], [1.29, 4.574, 23.586], [10.348, 8.078, 22.059], [5.103, 4.574, 22.062], [6.926, 0.997, 16.404], [7.643, 6.142, 12.749], [2.282, 8.08, 19.868], [8.934, 9.828, 21.572], [2.274, 4.401, 19.498], [2.352, 1.073, 19.002], [6.538, 8.076, 23.589], [0.0, 9.922, 18.056], [7.356, 9.809, 14.362], [1.285, 1.08, 23.588], [7.57, 1.01, 19.494], [0.846, 7.977, 18.256], [2.717, 8.983, 17.664], [3.731, 4.576, 23.531], [8.977, 1.072, 23.532], [0.787, 4.938, 15.857], [4.89, 6.107, 15.811], [0.918, 9.736, 11.424], [7.046, 1.994, 12.0], [3.237, 5.017, 15.172], [4.924, 0.124, 14.96], [4.992, 6.493, 13.945], [9.955, 6.29, 18.108], [5.523, 7.866, 16.224], [7.872, 9.37, 17.642], [9.213, 9.32, 15.714], [3.962, 5.208, 12.455], [8.43, 2.744, 15.847], [1.29, 6.992, 14.777], [8.645, 4.545, 14.696], [4.832, 2.852, 18.037], [4.954, 10.041, 17.801], [3.539, 9.723, 16.041], [7.107, 6.392, 18.084], [0.186, 9.062, 13.913], [6.511, 8.05, 13.316], [2.079, 3.156, 17.045]]}, "run_times": ["melt and quench of 2 cells with the learned potential PET-MAD, 64 runs (166 atoms): 2,129 to 5,341 s each on 4 vCPUs (AMD EPYC, Intel Xeon).", "r²SCAN relaxation, 128 runs (166 atoms): 112 to 781 s each on 16 vCPUs (AMD EPYC, Intel Xeon).", "HSE06 single point, 4 runs (166 atoms): 390 to 720 s each on 16 vCPUs (AMD EPYC, Intel Xeon)."]}